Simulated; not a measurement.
{"formula": "Ti2FeSb", "space_group": "P2_1/m", "property": "relaxed structure and formation energy", "method": {"name": "r²SCAN", "program": "dft", "known_error": "On magnetic metals in our tests, it missed measured formation enthalpies by 0.08 eV per atom and volumes by 2% on average. Its competing phases and elements may have used any of our builds. Put on one zero, their energies agreed within 0.13 meV per atom in nine of ten, but about one magnetic run in fifty ended in another state."}, "notes": ["The values with spin–orbit coupling rest on a further run, with no atom moved and the spins started along c. All the others leave it out.", "The hull is built from a list of measured and predicted phases of these elements, in the same method. Most of those were relaxed by a learned potential and then loosely by DFT, which in a few left the potential's cell as it was.", "In our tests the cohesive energies of 22 transition metals missed by 0.4 eV per atom on average, and a compound carries its elements' errors in proportion.", "The states at the Fermi level are averaged over about 0.1 eV.", "A label such as Ti1 counts that element's sites, in the structure's order.", "The formation energy is relative to ω-Ti (lower in r²SCAN than its usual form), ferromagnetic bcc Fe and rhombohedral Sb.", "Our list of phases has no other structure of this formula, so none was compared.", "r²SCAN puts the magnetic metals Cr, Fe and Co too low in energy beside many of their compounds, so one that has been made can seem unstable, most of all where that element is among its competing phases. In our tests, the formation energies of CoSb, Co₂P, Zr₂Co, HfCo₂, FeGe, FeSi and Cr₃Si lay about 0.1 to 0.2 eV per atom above measured ones, but those of Pt's alloys with Cr or Fe (CrPt₃, FePt, FePt₃ and Fe₃Pt) lay about as far below.", "r²SCAN can give a metal moments that are too large, or that the real one lacks, and can choose the wrong order."], "caution": "Some of these results are doubtful; see the notes after them.", "structure": {"cell": {"a": 5.563, "b": 4.338, "c": 6.477, "beta": 122.09}, "sites": [["Ti", "2e", 0.2137, 0.25, 0.3777], ["Ti", "2e", 0.7467, 0.25, 0.9002], ["Fe", "2e", 0.1349, 0.25, 0.8261], ["Sb", "2e", 0.6606, 0.25, 0.3011]], "relaxed_in": "r²SCAN", "before_relaxation": {"source": "a guess, made by putting other elements into a structure that a learned potential had relaxed, and scaling its cell", "space_group": "P2_1/m", "cell": {"a": 5.283, "b": 3.66, "c": 7.528, "beta": 109.91}, "sites": [["Ti", "2e", 0.207, 0.25, 0.4174], ["Ti", "2e", 0.7345, 0.25, 0.9348], ["Fe", "2e", 0.1347, 0.25, 0.7936], ["Sb", "2e", 0.6341, 0.25, 0.29]]}}, "values": {"formation_energy_eV_per_atom": -0.298, "energy_above_hull_meV_per_atom": 137, "cohesive_energy_eV_per_atom": 4.44, "band_gap_eV": 0.0, "states_at_fermi_level_per_eV_per_atom": 0.53, "unenhanced_sommerfeld_coefficient_mJ_per_K2_per_mol_of_atoms": 1.25, "density_g_per_cm3": 6.85, "volume_Å3_per_atom": 16.55, "magnetic_order": "antiferromagnetic", "kind_of_order_is_decided_in_this_method": true, "net_moment_μB_per_formula_unit": 0.0, "formation_energy_with_spin_orbit_eV_per_atom": -0.296, "band_gap_with_spin_orbit_eV": 0.0, "states_at_fermi_level_with_spin_orbit_per_eV_per_atom": 0.53, "dimensions_of_bonding": 3, "is_polar": false, "nearest_neighbours_Å": {"Ti–Fe": 2.45, "Fe–Sb": 2.77}, "neighbours": {"Ti1": "4 Fe (2 at 2.74, 1 at 3.16 and 1 at 3.36 Å), 4 Sb (1 at 2.78, 2 at 2.82 and 1 at 2.84 Å) and 6 Ti at 2.79 to 3.46 Å", "Ti2": "4 Fe (1 at 2.45, 2 at 2.65 and 1 at 3.17 Å), 6 Ti at 2.79 to 3.23 Å and 3 Sb (1 at 2.88 and 2 at 2.90 Å)", "Fe": "7 Ti (5 at 2.45 to 2.74 and 2 at 3.16 to 3.17 Å) and 4 Sb (2 at 2.77, 1 at 2.91 and 1 at 3.00 Å)", "Sb": "4 Fe (2 at 2.77, 1 at 2.91 and 1 at 3.00 Å) and 7 Ti at 2.78 to 2.90 Å"}, "shortest_distances_of_other_pairs_Å": {"Sb–Sb": 3.91, "Fe–Fe": 3.95}, "lowest_mixture_of_other_formulas": [{"formula": "Ti5FeSb3", "space_group": "P6_3/mcm", "share_of_atoms": 0.75, "formation_energy_eV_per_atom": -0.508, "structure_is_by_analogy": true}, {"formula": "TiFe2", "space_group": "Fd-3m", "share_of_atoms": 0.25, "formation_energy_eV_per_atom": -0.218, "structure_is_by_analogy": true}], "energy_above_that_mixture_meV_per_atom": 137}, "notes_on_the_results": {"notes": ["DFT reaches this structure both by itself and after a learned potential has taken the relaxation's first steps. No distortion of lower symmetry was looked for, except any that an order of spins or orbitals brings, so the crystal may be unstable against one.", "The crystal's relaxation moved far from the starting structure.", "The TiFe₂ in the mixture lies 7 meV per atom below a measured form, which is in space group P6_3/mmc (COD 1539904).", "In its magnetic order, a distortion strains the crystal by up to 0.3% and shifts atoms by up to 0.03 Å, which is averaged out in the structure that is given."]}, "run_times": {"relaxation_and_ground_state": ["The learned potential PET-OMat, first guess at the structure, which DFT may not use (8 atoms): 7 s on 4 vCPUs (AMD EPYC).", "r²SCAN single point, 13 runs (8 atoms, spin-polarised): from 40 s to 4.8 min (both of those: 240 k-points, light settings) on 4 vCPUs (AMD EPYC), summing to 17 min.", "r²SCAN relaxation, 12 runs (spin-polarised): from 8 s (8 atoms, 120 k-points, 2 steps) to 1.8 min (16 atoms, 168 k-points, 9 steps) on 16 vCPUs (AMD EPYC), summing to 9.8 min.", "r²SCAN single point, 6 runs (8 atoms, light settings): from 16 s (270 k-points) to 41 s (270 k-points, spin-polarised) on 4 vCPUs (AMD EPYC), summing to 3.0 min.", "r²SCAN single point, 34 runs (spin-polarised): from 7 s (8 atoms, 280 k-points, light settings) to 56 s (16 atoms, 378 k-points) on 16 vCPUs (AMD EPYC), summing to 8.9 min.", "r²SCAN single point with band energies (16 atoms, 378 k-points, bands at 404 k-points, spin-polarised): 1.8 min on 16 vCPUs (AMD EPYC).", "r²SCAN single point with density of states (16 atoms, 80 k-points, 640-point k-mesh for the density of states, spin-polarised): 38 s on 16 vCPUs (AMD EPYC).", "r²SCAN+SOC single point with density of states (16 atoms, 80 k-points, 640-point k-mesh for the density of states): 4.0 min on 16 vCPUs (AMD EPYC).", "Together these used 8.0 vCPU-hours."]}}